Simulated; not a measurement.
{"formula": "YWN3", "space_group": "C2/c", "property": "point defect", "of": {"defect": "Zr on Y's site", "site": ["Y", "4e", 0, 0.0893, 0.25]}, "method": {"name": "HSE06 supercell at one k-point, with the atoms held where r²SCAN left them after a search in PBEsol, and corrected for its size", "program": "VASP 6.6.1, with our DFT code for the band gap and the permittivities, and pydefect 0.10.1 for the correction", "known_error": "Twenty donors' levels were 0.13 eV from measured ones on average, but the eight deeper than 0.1 eV were 0.3 off and the worst 1.2."}, "notes": ["Charges from +1 to −1 were calculated, in a supercell of 60 atoms whose images lie 9.5 Å apart. There, at one mean-value k-point, away from Γ, VASP relaxed twelve defect structures with PBEsol, and then, with r²SCAN, the best at each charge that the defect held. A relaxation stops, often at its first step in the second functional, once it is predicted to gain under 4 meV more in the first or 8 meV in the second, and that gain is counted. One that runs out of steps may have up to 50 meV left. The size correction (after Kumagai and Oba) uses a static permittivity of 13.3 to 17.0 by axis. Of two sites it is on the one that is lowest at a charge of +1, by 0.64 eV in PBEsol. Its other charges were started only there, and on another site its levels may differ.", "Where Zr has a partly filled d or f shell, its levels are less sure, since its structures and spins come from semilocal functionals, and a hybrid too can misplace such a shell.", "Each charge's spin was chosen at a k-point that splits degenerate levels, and in PBEsol unless another came close there, so a higher one may be the true one. Only the nearest neighbours are listed, so longer bonds may be left out.", "The remaining notes are on the crystal's structure and ground state.", "The gap in r²SCAN is typically 20 to 30% too narrow, by our tests."], "caution": "Some of these results are doubtful; see the notes after them.", "structure": {"cell": {"a": 10.997, "b": 9.484, "c": 6.237, "beta": 111.24}, "sites": [["Y", "4e", 0, 0.0893, 0.25], ["Y", "4e", 0, 0.7059, 0.25], ["W", "8f", 0.2091, 0.4093, 0.2321], ["N", "8f", 0.1112, 0.1097, 0.6535], ["N", "8f", 0.133, 0.2417, 0.154], ["N", "8f", 0.143, 0.5011, 0.4436]], "relaxed_in": "r²SCAN", "starting_structure": "a calculated one from the Materials Project"}, "values": {"host_band_gap_eV": 3.38, "stable_charges": [1, -1], "transition_levels": [{"charges": "+1/-1", "above_valence_band_eV": 3.16, "below_conduction_band_eV": 0.22}]}, "ground_state": {"method": "r²SCAN", "program": "our DFT code", "energy_above_hull_meV_per_atom": 14, "magnetic_order": "none"}, "notes_on_the_results": {"notes": ["VASP then ran HSE06 on two of the defect's structures and on the perfect cell, with the atoms held. Those are the states that were stable in r²SCAN or might become so, with any other spin that lay lowest in PBEsol but that neither of the two could hold, and the hybrid hasn't tested any other charge. The valence-band top is the perfect cell's highest level, moved by r²SCAN's step from its k-point to the true top, and the gap of 3.4 eV is HSE06's by our DFT code. These values leave out spin–orbit coupling, which narrows the ground state's gap by 0.02 eV.", "As the Fermi level rises through the gap, the defect's charge goes from +1 to −1. (+1/−1) lies 3.16 eV above the valence-band top and 0.22 eV below the conduction-band bottom. It takes more than one electron at once (negative U), and there the charge 0 lies 0.12 eV higher by a hydrogen-like estimate.", "Counting from the valence-band top, the study from r²SCAN's energies, in the same gap, has (+1/−1) at 3.07 eV. Not all of that study's levels are settled.", "At a charge of +1, it has 6 N at 2.15 to 2.31 Å, where Y had 6 N at 2.28 to 2.44 Å. At a charge of −1, it has 6 N at 2.15 to 2.41 Å, where Y had 6 N at 2.28 to 2.44 Å.", "HSE06 often makes so wide a gap too narrow, by a few tenths of an eV or, in the widest, by over 2 eV, so levels may lie further from one edge or both than is given, and one just inside the true gap may be missed.", "The remaining notes are on the crystal's structure and ground state.", "The crystal lies 14 meV per atom above another structure of this formula, one from our own calculations in space group Pnma."]}, "run_times": {"this_property": ["Our DFT code, r²SCAN single point (20 atoms, 36 k-points): 11 s on 4 vCPUs (Intel Xeon 6975P-C).", "Our DFT code, HSE06 single point with band energies (20 atoms, 36 k-points, bands at 7 k-points): 3.3 min on 16 vCPUs (AMD EPYC).", "Our DFT code, r²SCAN single point with band energies (20 atoms, 75 k-points, bands at 4 k-points): 19 s on 4 vCPUs (Intel Xeon Platinum 8488C).", "Our DFT code, r²SCAN DFPT Γ-point phonons, permittivity and Born charges with their ground state (20 atoms, 48 k-points, further k-points of its own for the field's response): 5 s on one H100 GPU.", "pydefect, finite-size charge corrections, 14 runs: 2 to 4 s each on 4 vCPUs, summing to 33 s.", "Its runs, timed or not, include those on the perfect crystal, and the semilocal search for the defect's structures."]}}